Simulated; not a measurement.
{"formula": "SrLa3VO8", "space_group": "Cmcm", "property": "dielectric response", "method": {"name": "r²SCAN perturbation theory, at 0 K", "program": "dft"}, "notes": ["The indices and the reflectance, at normal incidence, hold well below the gap and above the vibrations, and the polarisability is by Clausius and Mossotti's relation. A single permittivity is a mean over directions, and the single index and the reflectance follow from the mean electronic permittivity. The principal indices are listed lowest first, and the birefringence is their spread.", "Tensors have x along a and y in the plane of a and b, and a Born tensor is that of the atom at its site's listed position, with a row for each direction of the field. An element's sites are numbered in the structure's order.", "The listed frequencies are harmonic, at Γ and transverse, with each degenerate set given once, and a negative one is imaginary. Stability away from Γ wasn't calculated.", "The remaining notes are on the crystal's structure and ground state.", "In our tests on thirteen oxides of pentavalent V, the gap in r²SCAN was from 13% narrower than the measured one to 30% wider, and more often wider."], "values": {"static_permittivity": null, "electronic_permittivity": 3.91, "ionic_permittivity": null, "refractive_index": 1.98, "principal_refractive_indices": [1.955, 1.957, 2.016], "birefringence": 0.061, "reflectance_below_the_gap": 0.108, "electronic_polarisability_Å3_per_formula_unit": 24.8, "static_permittivity_tensor": null, "electronic_permittivity_tensor": [[4.06, 0, 0], [0, 3.83, 0], [0, 0, 3.82]], "born_charges_e": [{"site": "Sr", "mean": 2.61, "tensor": [[2.7, 0, 0], [0, 2.63, 0], [0, 0, 2.5]]}, {"site": "La1", "mean": 3.94, "tensor": [[4.43, 0, 0], [0, 3.18, 0], [0, 0, 4.21]]}, {"site": "La2", "mean": 4.03, "tensor": [[4.22, 0, 0], [0, 4.01, 0.26], [0, -0.59, 3.86]]}, {"site": "V", "mean": 3.53, "tensor": [[3.74, 0, 0], [0, 3.56, 0], [0, 0, 3.29]]}, {"site": "O1", "mean": -2.59, "tensor": [[-2.86, 0, 0], [0, -2.54, -0.28], [0, -0.61, -2.37]]}, {"site": "O2", "mean": -1.86, "tensor": [[-0.88, 0, 0], [0, -2.04, 1.04], [0, 0.99, -2.67]]}, {"site": "O3", "mean": -2.13, "tensor": [[-3.0, -1.12, 0], [-1.17, -1.97, 0], [0, 0, -1.43]]}, {"site": "O4", "mean": -2.48, "tensor": [[-2.91, 0.12, 0], [0.09, -2.15, 0], [0, 0, -2.39]]}], "infrared_active_frequencies_cm-1": [-34, 85, 89, 94, 107, 114, 130, 139, 162, 162, 197, 210, 214, 259, 271, 290, 304, 309, 334, 353, 367, 372, 373, 440, 494, 520, 521, 754, 803, 809, 866], "permittivity_that_each_adds": null, "other_optical_frequencies_cm-1": [-33, 68, 77, 96, 97, 116, 118, 122, 123, 123, 135, 146, 149, 167, 170, 177, 177, 210, 218, 220, 246, 248, 278, 281, 285, 322, 324, 330, 341, 359, 365, 375, 377, 397, 401, 405, 409, 468, 479, 538, 753, 810, 847, 855], "highest_polar_longitudinal_frequency_cm-1": 891}, "structure": {"cell": {"a": 5.924, "b": 18.389, "c": 7.742}, "sites": [["Sr", "4c", 0, 0.218, 0.25], ["La", "4c", 0, 0.0147, 0.25], ["La", "8f", 0, 0.3978, 0.5156], ["V", "4c", 0, 0.8038, 0.25], ["O", "8e", 0.2565, 0, 0], ["O", "8f", 0, 0.2499, 0.5714], ["O", "8g", 0.2446, 0.8557, 0.25], ["O", "8g", 0.25, 0.617, 0.25]], "relaxed_in": "r²SCAN", "starting_structure": "a guess, made by putting other elements into another crystal's structure, and relaxing or resizing it with learned potentials"}, "ground_state": {"method": "r²SCAN", "program": "dft", "energy_above_hull_meV_per_atom": 0, "magnetic_order": "none"}, "notes_on_the_results": {"notes": ["The static permittivity is too unsure to count as a result. A vibration at Γ is imaginary, at 34i cm⁻¹, so in r²SCAN the crystal would distort, unless zero-point motion or heat holds it. The ions' response holds only at a minimum. Moving the atoms along the vibration at 34i cm⁻¹ would lower the space group to Ama2. From the electrons and the real vibrations alone, the static permittivity would be 19.0 along a, 14.0 along b and 12.6 along c, with a mean of 15.2. That leaves out a polar vibration that came out imaginary or at zero, so a real crystal's value may be far higher for a field along that vibration's dipole.", "The lowest optical vibration's kinetic energy is 87% O and 11% Sr, and the highest one's 87% O and 13% V.", "By site, the lowest vibration's kinetic energy is 46% O3, 40% O2 and 11% Sr.", "The structure's symmetry forbids piezoelectricity."], "on_the_method": {"known_error": "In our tests against measurements, in r²SCAN, electronic permittivities under 5, in transition metals' compounds, were typically 10% off (4 crystals)."}}, "run_times": {"this_property": ["r²SCAN DFPT Γ-point phonons, permittivity and Born charges with their ground state (26 atoms, 48 k-points, further k-points of its own for the field's response): 52 s on 16 vCPUs (AMD EPYC)."]}}